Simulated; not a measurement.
{"molecule": "TeBr", "what": "The cross section and rate for the ionisation of tellurium monobromide by electrons, with its polarisability, in the gas", "formula": "BrTe", "about": "Each species is calculated as one molecule in vacuum, in its lowest form found. Molecules are chosen to fill series, and some have never been made.", "series": ["The ions of MBr, in the gas", "The ions of TeX, in the gas", "The ions of TeOₙBr, in the gas", "The ions of TeBrₙ, in the gas"], "method": {"structure": "The lowest form found of the neutral, a doublet, from starts that the learned potential OrbMol-v2 proposed. It was relaxed in ωB97X-D3(BJ), in PySCF.", "cross_section": "The binary-encounter-Bethe (BEB) model of Kim and Rudd (Phys. Rev. A 50, 3954), a formula with no fitted constant, on the binding and kinetic energies of Hartree–Fock orbitals from PySCF 2.15.1. Those are in def2-TZVP. The level with the largest share (93%) of the orbital that ωB97X-D3(BJ)'s ion lacks is moved to ωB97M-V's vertical ionisation energy, as is any that lies above that, and the others keep Hartree–Fock's energies, which are often too deep. The rates depend strongly on those levels, so they're rougher than the peak. It's the total over all the ions that a collision gives, but leaves out excitation followed by autoionisation. Orbitals of like energies are listed together. Atoms beyond Ne have that basis uncontracted, and SBKJC core potentials, after Huo and Kim (Chem. Phys. Lett. 319, 576). Ionisation from those cores is left out.", "on_G₀W₀'s_levels": "The same sum, on ωB97X-D3(BJ)'s orbitals in that basis, with their binding energies from PySCF's G₀W₀ (density-fitted, by analytic continuation), and with no level moved. Each estimates a band of the photoelectron spectrum, without spin–orbit coupling, though beyond about 20 eV a real band often breaks up into satellites. Levels that DFT puts deeper than 40 eV only keep DFT's energies, and are marked so. A level's make-up is Löwdin's, in the free atoms' orbitals. Each spin has levels of its own, which only roughly stand for the ion's multiplets.", "dipole_and_polarisability": "ωB97M-V without its VV10 term, in PySCF, with all electrons in x2c-TZVPPall and diffuse functions. The polarisability is the electronic part alone, from the dipole in small static fields."}, "checks_against_measurements": ["On 13 measured peak cross sections of main-group molecules (etchants, CO2 and halides of Si, Ga, Ge and Sn), BEB on Hartree–Fock's levels is off by a mean of 1.54 Å² (20.6%), and it misses the limits that were set beforehand (20% in values, 50% in their differences, and 85% of those with the right sign). Its mean signed error is -9.8%, and its largest is 3.71 Å². Its differences between related molecules are 38% off, and 10 of the 11 that are clearly not zero have the right sign. On those 13, BEB on G₀W₀'s levels is off by 22.7%, and misses the limits too. On 7 more (alcohols, oxides of nitrogen and C2H2), which are too few to judge, the two are off by 12.5% and 20.6%, or 16.1% and 19.5% with a rough value for SiMe4.", "The rates, and the cross sections away from the peak, aren't checked.", "On 240 measured photoelectron bands up to 20 eV, of 50 small closed-shell molecules with no metal (matched in order), G₀W₀ is off by a mean of 0.24 eV (1.6%) and at most 1.0 eV, which passes the limit of 3% that was set beforehand. On 58 measured first bands of closed shells, many with heavy atoms, G₀W₀ is off by a mean of 0.15 eV (1.3%) and at most 0.5 eV, which passes the limit of 3% that was set beforehand. Radicals' aren't checked.", "On 16 measured polarisabilities (of hydrides, halides, three metallocenes and OsO4), ωB97M-V is off by a mean of 0.31 Å³ (3.6%), which passes the limit of 6% that was set beforehand, as do its trends. It had no case like this one, so this counts as unchecked."], "vertical_ionisation_energy_eV": {"ωB97M-V": 8.76, "PBE0-D3(BJ)": 8.68, "r²SCAN-D4": 8.61, "B2GP-PLYP-D3(BJ)": 8.64, "CCSD(T)": 8.68}, "Hartree–Fock_orbitals_[binding_eV,kinetic_eV,electrons]": [[8.5, 13.3, 1, "moved to the ionisation energy"], [8.8, 13.7, 1], [10.1, 15.3, 1], [11.7, 16.7, 1], [12.3, 16.0, 2], [12.8, 15.7, 3], [20.2, 11.0, 1], [22.2, 11.0, 1], [28.5, 12.3, 2]], "BEB_cross_section_Å²": {"10 eV": 0.343, "12 eV": 1.09, "15 eV": 2.85, "20 eV": 5.22, "30 eV": 7.82, "50 eV": 9.24, "70 eV": 9.08, "100 eV": 8.29, "200 eV": 6.0, "500 eV": 3.28, "1000 eV": 1.93}, "its_peak": {"eV": 55, "Å²": 9.27}, "BEB_rate_coefficient_for_Maxwellian_electrons_m³_per_s": {"kT = 2 eV": {"value": 5.7e-16, "with_the_methods'_highest_and_lowest_ionisation_energies": [5.7e-16, 5.9e-16]}, "kT = 3 eV": {"value": 3.8e-15, "with_the_methods'_highest_and_lowest_ionisation_energies": [3.8e-15, 3.9e-15]}, "kT = 5 eV": {"value": 2e-14, "with_the_methods'_highest_and_lowest_ionisation_energies": [2e-14, 2e-14]}, "kT = 10 eV": {"value": 8.4e-14, "with_the_methods'_highest_and_lowest_ionisation_energies": [8.4e-14, 8.5e-14]}}, "on_G₀W₀'s_levels": {"G₀W₀_levels_[binding_eV,kinetic_eV,electrons,make-up]": [[8.4, 13.7, 1, "83% Te 5p"], [8.7, 14.0, 1, "81% Te 5p"], [9.5, 15.1, 1, "72% Te 5p, 28% Br 4p"], [11.3, 16.5, 1, "90% Br 4p"], [11.6, 15.9, 2, "82% Br 4p"], [12.0, 15.3, 1, "72% Br 4p, 27% Te 5p"], [12.6, 16.4, 2, "57% Br 4p, 30% Te 5p"], [18.8, 11.3, 1, "79% Te 5s"], [19.7, 11.3, 1, "79% Te 5s"], [24.7, 12.4, 2, "83% Br 4s"]], "BEB_cross_section_Å²": {"10 eV": 0.502, "12 eV": 1.4, "15 eV": 3.39, "20 eV": 5.89, "30 eV": 8.69, "50 eV": 10.1, "70 eV": 9.85, "100 eV": 8.94, "200 eV": 6.42, "500 eV": 3.49, "1000 eV": 2.05}, "its_peak": {"eV": 53, "Å²": 10.1}, "BEB_rate_coefficient_for_Maxwellian_electrons_m³_per_s": {"kT = 2 eV": 7.2e-16, "kT = 3 eV": 4.5e-15, "kT = 5 eV": 2.3e-14, "kT = 10 eV": 9.5e-14}, "agreement": "Its first level, at 8.37 eV, is 3% below ωB97M-V's vertical ionisation energy without its spin–orbit shift. Its peak is 9% above that on Hartree–Fock's levels, and its rate at kT = 3 eV is 21% above theirs."}, "in_ωB97M-V": {"dipole_moment_D": 1.1, "mean_polarisability_Å³": 9.23}, "atoms_in_ωB97X-D3(BJ)_Å": "Te 0.000 0.000 0.000; Br -0.075 -2.267 0.905", "run_times": ["ωB97X-D3(BJ) relaxations of a neutral species, with its vibrations, and its single points in four functionals and with spin–orbit coupling, and its ions at that structure, its Hartree–Fock orbitals and its dipole in small fields, in PySCF (2 atoms): 197 s on 4 vCPUs (AMD EPYC).", "ωB97X-D3(BJ) single points of a neutral and its cation, with the neutral's Hartree–Fock orbitals and G0W0 levels, in PySCF (2 atoms): 28 s on 4 vCPUs (Intel Xeon)."]}